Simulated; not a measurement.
{"formula": "Ca2Ni3Sn5", "space_group": "Ibam", "property": "relaxed structure and formation energy", "method": {"name": "r²SCAN", "program": "dft", "known_error": "On alloys and other crystals with few anions or none in our tests, it missed measured formation enthalpies by 0.05 eV per atom and volumes by 1.5% on average. Its competing phases and elements may have used any of our builds. Put on one zero, their energies agreed within 0.13 meV per atom in nine of ten, but about one magnetic run in fifty ended in another state."}, "notes": ["A learned potential took the relaxation's first steps, and DFT finished it. No distortion of lower symmetry was looked for, except any that an order of spins or orbitals brings, so the crystal may be unstable against one.", "The values with spin–orbit coupling rest on a further run, with no atom moved. All the others leave it out.", "The hull is built from a list of measured and predicted phases of these elements, in the same method. Most of those were relaxed by a learned potential and then loosely by DFT, which in a few left the potential's cell as it was.", "In our tests the cohesive energies of 22 transition metals missed by 0.4 eV per atom on average, and a compound carries its elements' errors in proportion.", "The states at the Fermi level are averaged over about 0.1 eV.", "A label such as Ni1 counts that element's sites, in the structure's order.", "The formation energy is relative to fcc Ca, ferromagnetic fcc Ni and grey Sn.", "r²SCAN puts grey tin, the reference for Sn, about 0.1 eV per atom too far below white tin, the metal (against the real difference in Mehl et al., arXiv:2010.07168). So a metal's formation energy can be about 0.1 eV too high for each Sn atom, as our fit to measured intermetallics also finds, with a wide scatter. That changes its energy above the hull only where elemental Sn is a competing phase."], "values": {"formation_energy_eV_per_atom": -0.4, "energy_above_hull_meV_per_atom": 31, "cohesive_energy_eV_per_atom": 3.84, "band_gap_eV": 0.0, "states_at_fermi_level_per_eV_per_atom": 0.38, "unenhanced_sommerfeld_coefficient_mJ_per_K2_per_mol_of_atoms": 0.9, "density_g_per_cm3": 6.72, "volume_Å3_per_atom": 21.0, "magnetic_order": "none", "formation_energy_with_spin_orbit_eV_per_atom": -0.4, "band_gap_with_spin_orbit_eV": 0.0, "states_at_fermi_level_with_spin_orbit_per_eV_per_atom": 0.38, "dimensions_of_bonding": 3, "is_polar": false, "nearest_neighbours_Å": {"Ni–Sn": 2.49, "Ca–Sn": 3.09}, "neighbours": {"Ca": "10 Sn at 3.09 to 3.49 Å and 3 Ni (1 at 3.16 and 2 at 3.46 Å)", "Ni1": "6 Sn (4 at 2.60 and 2 at 2.88 Å) and 2 Ni at 3.18 Å", "Ni2": "5 Sn (1 at 2.49, 2 at 2.56 and 2 at 2.58 Å) and 3 Ca (1 at 3.16 and 2 at 3.46 Å)", "Sn1": "4 Ni at 2.58 Å, 4 Sn (2 at 3.18 and 2 at 3.32 Å) and 4 Ca at 3.49 Å", "Sn2": "3 Ni (2 at 2.56 and 1 at 2.88 Å, the nearest two 100° apart), 5 Sn (2 at 2.99, 2 at 3.18 and 1 at 3.32 Å) and 4 Ca (2 at 3.32 and 2 at 3.40 Å)", "Sn3": "3 Ni (1 at 2.49 and 2 at 2.60 Å), 2 Sn at 2.99 Å and 4 Ca (1 at 3.09, 1 at 3.38 and 2 at 3.44 Å)"}, "lowest_mixture_of_other_formulas": [{"formula": "Ni6Sn5", "space_group": "C2/c", "share_of_atoms": 0.55, "formation_energy_eV_per_atom": -0.226, "structure_is_from": "our own calculations"}, {"formula": "CaSn", "space_group": "Cmcm", "share_of_atoms": 0.3, "formation_energy_eV_per_atom": -0.75, "structure_is_from": "the Materials Project"}, {"formula": "CaSn2", "space_group": "R-3m", "share_of_atoms": 0.15, "formation_energy_eV_per_atom": -0.548, "structure_is_by_analogy": true}], "energy_above_that_mixture_meV_per_atom": 31}, "structure": {"cell": {"a": 10.65, "b": 12.4, "c": 6.36}, "sites": [["Ca", "8j", 0.2352, 0.3519, 0], ["Ni", "4a", 0, 0, 0.25], ["Ni", "8j", 0.1082, 0.6353, 0], ["Sn", "4b", 0.5, 0, 0.25], ["Sn", "8g", 0, 0.2323, 0.25], ["Sn", "8j", 0.1652, 0.0859, 0]], "relaxed_in": "r²SCAN", "before_relaxation": {"source": "a calculated one from the Alexandria database", "space_group": "Ibam", "cell": {"a": 10.756, "b": 12.552, "c": 6.389}, "sites": [["Ca", "8j", 0.2343, 0.3489, 0], ["Ni", "4a", 0, 0, 0.25], ["Ni", "8j", 0.1072, 0.6371, 0], ["Sn", "4b", 0.5, 0, 0.25], ["Sn", "8g", 0, 0.229, 0.25], ["Sn", "8j", 0.1681, 0.0833, 0]]}}, "notes_on_the_results": {"notes": ["Another structure of this formula, one from Alexandria in space group Cmc2_1, lies 3 meV per atom below the crystal, which counts as a tie, and its volume is about 4% smaller.", "No lower state came from starting with parallel or opposed spins."]}, "run_times": {"relaxation_and_ground_state": ["The learned potential PET-OMat, first guess at the structure, which DFT may not use (20 atoms): 13 s on 4 vCPUs (AMD EPYC).", "r²SCAN single point, 2 runs (20 atoms): 30 s (96 k-points, light settings) and 40 s (24 k-points, spin-polarised) on 4 vCPUs (Intel Xeon).", "r²SCAN single point, 10 runs: from 11 s (20 atoms, 128 k-points, light settings) to 80 s (40 atoms, 64 k-points, spin-polarised, light settings) on 16 vCPUs (Intel Xeon), summing to 5.9 min.", "r²SCAN relaxation (20 atoms, 96 k-points, 6 steps): 33 s on 16 vCPUs (Intel Xeon).", "r²SCAN single point with band energies (20 atoms, 144 k-points, bands at 117 k-points): 40 s on 16 vCPUs (Intel Xeon).", "r²SCAN single point with density of states (20 atoms, 45 k-points, 360-point k-mesh for the density of states): 27 s on 16 vCPUs (Intel Xeon).", "r²SCAN+SOC single point with density of states (20 atoms, 45 k-points, 360-point k-mesh for the density of states): 2.0 min on 16 vCPUs (Intel Xeon).", "Together these used 2.7 vCPU-hours."]}}